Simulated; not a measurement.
{"formula": "RbB5O6(OH)4·2H2O", "space_group": "Aea2", "property": "piezoelectric response", "method": {"name": "r²SCAN+rVV10, from the Berry phases and stresses of strained cells, the Born charges and the vibrations at Γ, at 0 K, with the response to a field in r²SCAN", "program": "dft", "known_error": "In our tests of r²SCAN on three crystals like wurtzite, d₃₃ was 2 to 20% from the measured one, and a soft crystal's coefficients, or those whose electrons' and atoms' parts largely cancel, can be much further off."}, "notes": ["The H nuclei's zero-point motion is left out, and can change the response greatly where a hydrogen bond is short or a group of atoms turns easily.", "The coefficients are the independent ones of one domain, in Voigt's notation, with x along a and y in the plane of a and b. e is for a held strain, and d for a free crystal. Both change sign in the inverted crystal.", "The remaining notes are on the crystal's structure and ground state.", "The gap in r²SCAN+rVV10 is typically 20 to 30% too narrow, by our tests."], "caution": "Some of these results are doubtful; see the notes after them.", "values": {"largest_longitudinal_e_C_per_m2": 0.1, "largest_longitudinal_d_pC_per_N": 9.9, "largest_shear_d_pC_per_N": 15.6, "size_of_hydrostatic_d_pC_per_N": null, "largest_longitudinal_g_mV_m_per_N": 281, "largest_thickness_coupling_k2_percent": null, "largest_shear_thickness_coupling_k2_percent": 3.1, "largest_clamped_film_e31f_C_per_m2": 0.16, "largest_harvesting_figure_GPa": 0.64, "e_C_per_m2": {"e15": -0.01, "e24": -0.1, "e31": 0.01, "e32": -0.04, "e33": 0.1}, "d_pC_per_N": null, "elastic_constants_GPa": {"C11": 83.0, "C12": 7.2, "C13": 10.2, "C22": 42.7, "C23": 29.8, "C33": 33.4, "C44": 10.1, "C55": 2.6, "C66": 5.1}}, "structure": {"cell": {"a": 11.217, "b": 10.896, "c": 9.091}, "sites": [["Rb", "4a", 0, 0, -0.0015], ["H", "8b", -0.0052, 0.2405, 0.2633], ["H", "8b", 0.016, 0.1454, 0.6573], ["H", "8b", 0.1689, 0.3282, 0.2289], ["H", "8b", 0.2566, 0.1843, 0.1458], ["B", "4a", 0, 0, 0.4051], ["B", "8b", 0.1866, 0.4048, 0.8112], ["B", "8b", 0.2014, 0.0543, 0.5013], ["O", "8b", 0.0233, 0.3241, 0.2464], ["O", "8b", 0.0657, 0.4134, 0.8104], ["O", "8b", 0.0813, 0.0707, 0.5002], ["O", "8b", 0.223, 0.1139, 0.0933], ["O", "8b", 0.2425, 0.3262, 0.7174], ["O", "8b", 0.2445, 0.4727, 0.4062]], "relaxed_in": "r²SCAN+rVV10", "starting_structure": "a measured one from the Crystallography Open Database"}, "ground_state": {"method": "r²SCAN+rVV10", "program": "dft", "energy_above_hull_meV_per_atom": 6, "magnetic_order": "none"}, "notes_on_the_results": {"notes": ["Strain coefficients, for a free crystal, as calculated but too unsure to count: d₁₅ = −4.3, d₂₄ = −9.9, d₃₁ = −0.4, d₃₂ = −7.6 and d₃₃ = 9.9 pC/N.", "The longitudinal e is largest in size along c, at +0.10 C/m². Of that, +0.01 comes from the electrons with the atoms held, and +0.09 from the atoms' shifts, to which the vibration at 61 cm⁻¹ (73% O, 13% B and 11% Rb, by kinetic energy) gives +0.08.", "The coupling k² of a plate's longitudinal thickness vibration is too unsure to count as a result, since a strain or a vibration is so soft that a small error in its stiffness would change it by more than a quarter. A shear thickness vibration's k² is up to 3.1%, with the normal along (x, y, z) = (0.00, 0.51, 0.86). Its motion is along (x, y, z) = (0.00, 0.79, −0.62), with an e of 0.08 C/m² in size and a stiffness at zero field of 4.9 GPa. The static permittivity along that normal is 4.0.", "In a film that its substrate holds in the plane, the transverse coefficient e₃₁,f, which is the charge on its faces for a stretch in the plane, is up to 0.16 C/m² in size, with the film's normal along (x, y, z) = (0.00, 0.79, 0.61). With that normal, e₃₁,f is +0.16 C/m² for a stretch along (x, y, z) = (0.00, −0.61, 0.79), against +0.01 for one across that. Of the +0.16, −0.03 comes from the electrons with the atoms held, and +0.19 from the atoms' shifts. The harvesting figure e₃₁,f²/ε is up to 0.64 GPa, with the normal along (x, y, z) = (0.00, 0.79, 0.61), where the film's relative permittivity is 4.3.", "The strain coefficients d are too unsure to count one by one, since together they would change by more than a quarter with C₁₁, C₂₂, … C₆₆ each 1 GPa stiffer and the vibrations stiffer by their likely error. Most of that change comes from the vibrations, the lowest of which is at 31 cm⁻¹. The largest longitudinal d is less sensitive, and is 9.9 pC/N in size, with the field along c. A plate's largest voltage coefficient g is less sensitive, and is 281 mV m/N in size, with the field along c. The largest shear coefficient is less sensitive, and is 15.6 pC/N in size, with the field along (x, y, z) = (0.00, 0.52, 0.85). The hydrostatic coefficient is too unsure to count as a result, since a small error in the forces would change it by more than a quarter. For a field along the polar axis, in whichever sense gives the larger result, the least of the three principal strain coefficients is −7.6 pC/N.", "Those oversensitive figures came out as follows: the longitudinal k² 0.8% and the hydrostatic coefficient 1.8 pC/N."]}, "run_times": {"this_property": ["r²SCAN+rVV10 finite-difference Γ-point phonons with their ground state (52 atoms, 18 k-points): 7.3 min on 16 vCPUs (Intel Xeon).", "r²SCAN DFPT permittivity and Born charges with their ground state (52 atoms, 18 k-points, further k-points of its own for the field's response): 34 s on 16 vCPUs (Intel Xeon).", "r²SCAN+rVV10 single point with Berry-phase polarisation, 7 runs (52 atoms, 48 k-points): 16 to 36 s each on 16 vCPUs (Intel Xeon), summing to 2.6 min.", "Together these used 2.8 vCPU-hours."]}}